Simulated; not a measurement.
{"formula": "C15H8F5NO3", "space_group": "P2_1", "property": "effective masses", "method": {"name": "r²SCAN+rVV10 without spin–orbit coupling or phonons, as the bare bands' conductivity masses, averaged over each edge's carriers at 300 K", "program": "The DFT code and BoltzTraP2 26.3.1"}, "notes": ["A carrier's mass is the harmonic mean over directions.", "The distance to the next band is the least at one k-point, among the states within 0.1 eV of the edge.", "A density-of-states mass gives the effective density of states at 300 K, and can lie under the conductivity mass where a band isn't parabolic.", "Values are capped at 50 mₑ. A heavier mass is only rough, and the interpolation's noise can make it far too light.", "Coordinates of k are in the reciprocal axes of the conventional cell.", "The remaining notes are on the crystal's structure and ground state.", "In a crystal of molecules, the gap in r²SCAN+rVV10 was typically 35 to 45% narrower than by G₀W₀ in our tests."], "structure": {"cell": {"a": 7.576, "b": 5.509, "c": 16.436, "beta": 104.61}, "sites": [["C", "2a", 0.1114, 0, 0.2583], ["C", "2a", 0.1233, 0.2248, 0.1271], ["C", "2a", 0.145, 0.9795, 0.3448], ["C", "2a", 0.1734, 0.1965, 0.2202], ["C", "2a", 0.2026, 0.8462, 0.6316], ["C", "2a", 0.2093, 0.1028, 0.0084], ["C", "2a", 0.2255, 0.889, 0.7167], ["C", "2a", 0.243, 0.1598, 0.3953], ["C", "2a", 0.2667, 0.6316, 0.6043], ["C", "2a", 0.274, 0.372, 0.2728], ["C", "2a", 0.3085, 0.3566, 0.3595], ["C", "2a", 0.3125, 0.7158, 0.7757], ["C", "2a", 0.3334, 0.7502, 0.8656], ["C", "2a", 0.3525, 0.4588, 0.6626], ["C", "2a", 0.3747, 0.4997, 0.748], ["H", "2a", -0.0119, 0.1507, 0.0999], ["H", "2a", 0.1267, 0.4149, 0.1093], ["H", "2a", 0.1345, 0.9801, 0.5863], ["H", "2a", 0.1749, 0.0543, 0.7382], ["H", "2a", 0.2494, 0.5998, 0.5377], ["H", "2a", 0.3824, 0.5984, 0.9078], ["H", "2a", 0.4016, 0.2916, 0.6417], ["H", "2a", 0.4401, 0.3648, 0.7938], ["O", "2a", 0.0987, 0.2363, 0.9656], ["O", "2a", 0.2507, 0.0866, 0.0921], ["O", "2a", 0.3153, 0.938, 0.9818], ["N", "2a", 0.2887, 0.9529, 0.8926], ["F", "2a", 0.0126, 0.828, 0.211], ["F", "2a", 0.0803, 0.792, 0.3798], ["F", "2a", 0.2732, 0.1453, 0.4784], ["F", "2a", 0.34, 0.5631, 0.2401], ["F", "2a", 0.404, 0.5278, 0.409]], "relaxed_in": "r²SCAN+rVV10", "starting_structure": "a measured one from the Crystallography Open Database"}, "values": {"electron_mass_mₑ": 9.8, "electron_masses_by_direction_mₑ": {"along b": 3.3, "along a": "over 50", "normal to the ab plane": "over 50"}, "electron_density_of_states_mass_mₑ": 12, "effective_density_of_conduction_states_at_300_K_per_cm3": 1.1e+21, "conduction_bottom_at": "zone-boundary point k = (0.5, 0.5, −0.5)", "distance_to_the_next_conduction_band_eV": 0.0, "hole_mass_mₑ": 13, "hole_masses_by_direction_mₑ": {"at 2° from a": 5.0, "at 2° from the normal to the ab plane": 45, "along b": "over 50"}, "hole_density_of_states_mass_mₑ": 9.9, "effective_density_of_valence_states_at_300_K_per_cm3": 7.8e+20, "valence_top_at": "zone-boundary point k = (0, 0, 0.5)", "distance_to_the_next_valence_band_eV": 0.0}, "ground_state": {"method": "r²SCAN+rVV10", "program": "dft", "energy_above_hull_meV_per_atom": 396, "magnetic_order": "none"}, "notes_on_the_results": {"notes": ["Electrons, whose edge lies at the zone-boundary point k = (0.5, 0.5, −0.5): 3.33 mₑ along b, 160 along a and 5000 normal to the ab plane, with a harmonic mean of 9.79. Their density-of-states mass, with all bands and valleys, is 12.3 mₑ. Two bands meet at the edge, to within 5 meV.", "Holes, whose edge lies at the zone-boundary point k = (0, 0, 0.5): 5.03 mₑ at 2° from a, 45.3 at 2° from the normal to the ab plane and 88 along b, with a harmonic mean of 12.9. Their density-of-states mass, with all bands and valleys, is 9.85 mₑ. At the edge's own wavevector, the next band lies 0.06 eV lower. Among the states within 0.1 eV of the edge, that vertical distance falls to zero.", "The remaining notes are on the crystal's structure and ground state.", "Its volume ends 7% smaller than in the measured structure from which it began. The calculation leaves out thermal and zero-point expansion."], "on_the_method": {"known_error": "We have no test on crystals of molecules or on bands as narrow as its electrons' and holes', whose masses depend strongly on the functional, and whose real carriers often hop as small polarons."}}, "run_times": {"this_property": ["r²SCAN+rVV10 single point with band energies, 5 runs (64 atoms, 12 k-points): from 10 s (bands at 1 k-point) to 4.0 min (bands at 320 k-points) on 16 vCPUs, summing to 9.2 min.", "BoltzTraP2, band interpolation and Boltzmann transport (64 atoms, 8 bands, 200 irreducible k-points): 3 s on 4 vCPUs (Intel Xeon).", "Together these used 2.5 vCPU-hours."]}}